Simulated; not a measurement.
{"conductor": "NiSi (MnP type)", "space_group": "Pnma (62)", "shape": "a free-standing (100) film with both faces ending in Si that, as cut, lies 0.87 Å above the next layer, of Ni", "atoms_in_the_bare_cut's_repeat": "Ni14Si14", "nominal_thickness_nm_at_r²SCAN's_lattice": 1.79, "series": ["The (100) films of NiSi (MnP type) with both faces ending in Si that, as cut, lies 0.87 Å above the next layer, of Ni", "Conductors' bare films of about 1.8 nm in thickness"], "about": "The ballistic conductance counts the channels that are open along the current, with the atoms at rest. It's the most that this perfect periodic structure could pass, with ideal contacts, and isn't a resistivity: a real line conducts far less once it's longer than a mean free path, and roughness can scatter its surface's states most.", "method": "Plane-wave PAW DFT in VASP, in r²SCAN, PBEsol and RPBE, at 450 eV, with the datasets Si and Ni, about 15 Å of vacuum and no dipole correction. The structure is r²SCAN's, and in PBEsol and RPBE it's scaled evenly to that method's own bulk volume, without being relaxed again. The self-consistent run, which gives the work function, has a Gaussian smearing of 0.06 eV, and k-points that span 60 Å or more. In its fixed potential we took the bands and their slopes at 126 k-points in r²SCAN. Our own script then continued each level linearly across its cell of that mesh, found the chemical potential at 300 K, and averaged the number of open channels over the electrons' energies. The bulk's values are calculated likewise, along the same direction. The nominal thickness is that of a layer that holds the conductor's atoms at the bulk's mean volume for an atom. The excess energy is at 0 K, over as much of the bulk crystal as its atoms make. 1 fΩ m² is 10⁻¹⁵ Ω m², and one quantum is 77.5 µS.", "structure_found_by": "It's a flat cut through the crystal. It keeps r²SCAN's bulk lattice along its plane, in the shortest repeat. PBEsol relaxed all its atoms, both as cut and from a shaken start with no symmetry. The shaken one ended no lower, to within 9 meV, so r²SCAN then relaxed the other. Longer repeats and other packings weren't searched, so it needn't be the lowest form, and a real film might reconstruct or break up. r²SCAN's relaxation has 0.1 eV of smearing, and k-points that span 40 Å or more. With those it also tried a start with parallel moments and one with mixed signs. No moment of 0.1 μB stayed that lowers the cell by 3 meV, so the final runs start with no spin.", "tests": "Our sums gave free electrons' exact conductance within 1% in one, two and three dimensions, but they can miscount at a node or a small gap, usually upwards, unless the mesh there is very fine. Several metals' bulk conductances are within about 1% of those that a second code, our DFT code, gave by another method, and CoSi's and CuAl2's within 3%. A finer mesh moved most tested bulks' by at most about 1%. In seven films, of Cu, Ru, Mo, NiAl, MoP, CoSi and NbAs, a cutoff of 600 eV, 5 Å more vacuum, denser k-points or a finer mesh for the bands moved r²SCAN's conductance by at most 1.1%, its excess energy by 0.4% and its work function by 0.03 eV (0.7%). ", "lab_check": "The conductance hasn't been checked against measurements. The work functions missed our check, on 24 clean faces of ten elements, in films of 1.5 nm or more, against Derry, Kern and Worth's recommended values (as arXiv:1902.07811 quotes them). On average r²SCAN's were 0.28 eV (5.9%) off, PBEsol's 0.20 eV (4.2%) and RPBE's 0.41 eV (8.7%), mostly too low, where our mark was 5%. Their changes between faces were 38 to 43% off, against a mark of 35%, though about 89% had the right sign.", "results": {"r²SCAN": {"ballistic_conductance_along": {"[010]": {"in_quanta_of_2e2_over_h_per_nm_of_width": 12.7, "per_area_of_the_cross_section_per_fOhm_m2": 0.548, "the_bulk's_per_fOhm_m2": 0.566, "over_the_bulk's": 0.967, "quanta_with_the_chemical_potential_shifted_by_eV": {"-0.2": 12.7, "-0.1": 12.9, "+0.1": 11.7, "+0.2": 10.6}, "conductivity_over_the_bulk's_if_all_states_had_one_lifetime": 0.582}, "[001]": {"in_quanta_of_2e2_over_h_per_nm_of_width": 9.97, "per_area_of_the_cross_section_per_fOhm_m2": 0.431, "the_bulk's_per_fOhm_m2": 0.502, "over_the_bulk's": 0.859, "quanta_with_the_chemical_potential_shifted_by_eV": {"-0.2": 6.8, "-0.1": 8.05, "+0.1": 8.47, "+0.2": 7.75}, "conductivity_over_the_bulk's_if_all_states_had_one_lifetime": 0.412}}, "density_of_states_at_the_chemical_potential_per_eV_and_atom_of_the_conductor": 0.457, "the_bulk's_density_of_states": 0.248, "work_function_eV": 4.93, "excess_energy_eV_per_atom": 0.195, "excess_energy_per_nominal_surface_J_m2": 2.35}, "PBEsol": {"lengths_scaled_by": 0.9976, "ballistic_conductance_along": {"[010]": {"in_quanta_of_2e2_over_h_per_nm_of_width": 12.7, "per_area_of_the_cross_section_per_fOhm_m2": 0.551, "the_bulk's_per_fOhm_m2": 0.577, "over_the_bulk's": 0.953, "quanta_with_the_chemical_potential_shifted_by_eV": {"-0.2": 12.8, "-0.1": 13.2, "+0.1": 11.7, "+0.2": 10.7}, "conductivity_over_the_bulk's_if_all_states_had_one_lifetime": 0.581}, "[001]": {"in_quanta_of_2e2_over_h_per_nm_of_width": 10.0, "per_area_of_the_cross_section_per_fOhm_m2": 0.434, "the_bulk's_per_fOhm_m2": 0.511, "over_the_bulk's": 0.849, "quanta_with_the_chemical_potential_shifted_by_eV": {"-0.2": 7.25, "-0.1": 8.2, "+0.1": 8.49, "+0.2": 7.92}, "conductivity_over_the_bulk's_if_all_states_had_one_lifetime": 0.409}}, "density_of_states_at_the_chemical_potential_per_eV_and_atom_of_the_conductor": 0.473, "the_bulk's_density_of_states": 0.258, "work_function_eV": 4.91, "excess_energy_eV_per_atom": 0.202, "excess_energy_per_nominal_surface_J_m2": 2.45}, "RPBE": {"lengths_scaled_by": 1.0158, "ballistic_conductance_along": {"[010]": {"in_quanta_of_2e2_over_h_per_nm_of_width": 12.5, "per_area_of_the_cross_section_per_fOhm_m2": 0.531, "the_bulk's_per_fOhm_m2": 0.563, "over_the_bulk's": 0.943, "quanta_with_the_chemical_potential_shifted_by_eV": {"-0.2": 12.3, "-0.1": 12.9, "+0.1": 11.3, "+0.2": 10.4}, "conductivity_over_the_bulk's_if_all_states_had_one_lifetime": 0.545}, "[001]": {"in_quanta_of_2e2_over_h_per_nm_of_width": 9.41, "per_area_of_the_cross_section_per_fOhm_m2": 0.401, "the_bulk's_per_fOhm_m2": 0.49, "over_the_bulk's": 0.819, "quanta_with_the_chemical_potential_shifted_by_eV": {"-0.2": 7.24, "-0.1": 8.03, "+0.1": 8.01, "+0.2": 7.7}, "conductivity_over_the_bulk's_if_all_states_had_one_lifetime": 0.383}}, "density_of_states_at_the_chemical_potential_per_eV_and_atom_of_the_conductor": 0.492, "the_bulk's_density_of_states": 0.276, "work_function_eV": 4.74, "excess_energy_eV_per_atom": 0.162, "excess_energy_per_nominal_surface_J_m2": 1.89}}, "agreement_on_the_conductance_per_area": {"[010]": {"range_across_methods_as_percent_of_their_mean": 4, "it_is": "below the bulk's in every method"}, "[001]": {"range_across_methods_as_percent_of_their_mean": 8, "it_is": "below the bulk's in every method"}}, "inside_the_film": {"about": "In r²SCAN. The shares of the conductance along [010] weigh each state by its projections on the atoms' spheres, which favour d orbitals.", "layers": 28, "spacings_of_the_top_layers_in_the_bulk_and_here_A": [[0.876, 0.811], [0.08, 0.071], [0.876, 0.771]], "percent_of_the_conductance_by_layer_from_the_top": [["Si", 2.4], ["Ni", 8.7], ["Ni", 7.3], ["Si", 1.3], ["Si", 1.6], ["Ni", 4.9], ["Ni", 5.5], ["Si", 1.0], ["Si", 1.2], ["Ni", 4.9], ["Ni", 4.6], ["Si", 1.1], ["Si", 1.0], ["Ni", 4.5], ["Ni", 4.5], ["Si", 1.0], ["Si", 1.1], ["Ni", 4.6], ["Ni", 4.9], ["Si", 1.2], ["Si", 1.0], ["Ni", 5.5], ["Ni", 4.9], ["Si", 1.6], ["Si", 1.3], ["Ni", 7.3], ["Ni", 8.7], ["Si", 2.4]]}, "structure_in_r²SCAN": {"repeat_A": [[3.3378, 0.0, 0.0], [0.0, 5.5713, 0.0]], "currents'_directions": {"[010]": [1.0, 0.0, 0.0], "[001]": [0.0, 1.0, 0.0]}, "atoms_A": [["Si", 2.503, 5.088, 7.603], ["Ni", 2.503, 1.685, 8.414], ["Ni", 0.834, 3.813, 8.485], ["Si", 0.834, 0.494, 9.256], ["Si", 2.503, 3.242, 10.039], ["Ni", 2.503, 1.053, 10.957], ["Ni", 0.834, 4.548, 11.011], ["Si", 0.834, 2.343, 11.873], ["Si", 2.503, 5.108, 12.617], ["Ni", 2.503, 1.74, 13.504], ["Ni", 0.834, 3.834, 13.592], ["Si", 0.834, 0.459, 14.443], ["Si", 2.503, 3.248, 15.186], ["Ni", 2.503, 1.05, 16.06], ["Ni", 0.834, 4.521, 16.14], ["Si", 0.834, 2.324, 17.014], ["Si", 2.503, 5.112, 17.757], ["Ni", 2.503, 1.737, 18.608], ["Ni", 0.834, 3.831, 18.696], ["Si", 0.834, 0.463, 19.583], ["Si", 2.503, 3.228, 20.327], ["Ni", 2.503, 1.023, 21.189], ["Ni", 0.834, 4.519, 21.243], ["Si", 0.834, 2.33, 22.161], ["Si", 2.503, 5.078, 22.944], ["Ni", 2.503, 1.759, 23.715], ["Ni", 0.834, 3.886, 23.786], ["Si", 0.834, 0.483, 24.597]]}, "run_times": ["r²SCAN relaxation of a bulk crystal, in VASP, 2 runs (8 atoms): 88 to 351 s each on 16 vCPUs (AMD EPYC).", "r²SCAN bands of a bulk crystal, in VASP (8 atoms): 718 s on 32 vCPUs (AMD EPYC).", "PBEsol relaxation of a bulk crystal, in VASP, which ended unfinished (8 atoms): 273 s on 16 vCPUs (AMD EPYC).", "PBEsol relaxation of a bulk crystal, in VASP (8 atoms): 122 s on 16 vCPUs (AMD EPYC).", "PBEsol bands of a bulk crystal, in VASP (8 atoms): 364 s on 32 vCPUs (AMD EPYC).", "RPBE relaxation of a bulk crystal, in VASP, which ended unfinished (8 atoms): 314 s on 16 vCPUs (AMD EPYC).", "RPBE relaxation of a bulk crystal, in VASP (8 atoms): 87 s on 16 vCPUs (AMD EPYC).", "RPBE bands of a bulk crystal, in VASP (8 atoms): 421 s on 32 vCPUs (AMD EPYC).", "PBEsol relaxation of a film, in VASP, 2 runs (28 atoms): 710 to 2,505 s each on 32 vCPUs (AMD EPYC).", "r²SCAN relaxation of a film, in VASP (28 atoms): 2,653 s on 32 vCPUs (AMD EPYC).", "r²SCAN single point of a film, in VASP, 2 runs (28 atoms): 1,873 to 2,100 s each on 32 vCPUs (AMD EPYC).", "r²SCAN bands of a film, in VASP (28 atoms): 3,388 s on 32 vCPUs (AMD EPYC).", "r²SCAN single point of a bulk crystal, in VASP (8 atoms): 217 s on 16 vCPUs (Intel Xeon).", "PBEsol bands of a film, in VASP (28 atoms): 982 s on 32 vCPUs (Intel Xeon).", "PBEsol single point of a bulk crystal, in VASP (8 atoms): 86 s on 16 vCPUs (Intel Xeon).", "RPBE bands of a film, in VASP (28 atoms): 1,262 s on 32 vCPUs (Intel Xeon).", "RPBE single point of a bulk crystal, in VASP (8 atoms): 93 s on 16 vCPUs (Intel Xeon)."]}